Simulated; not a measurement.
{"formula": "Cs2AgF4", "space_group": "Cmce", "property": "cell", "units": {"volume": "Å³ per atom", "a": "Å", "b": "Å", "c": "Å"}, "notes": ["A calculated cell leaves out zero-point and thermal expansion, unless its method names them.", "The starting structure is a calculated one from the Materials Project, with 14 atoms in the primitive cell.", "An early structure has it in I4/mmm. This is the accepted orthorhombic one, with long and short Ag–F bonds in each layer.", "Each ground state has the lowest of a few collinear magnetic orders, which needn't be the real crystal's.", "A method without structure_from relaxed the crystal itself. Its time sums all of its runs on this crystal, with any search of magnetic orders. A method with structure_from starts from that ground state, whose runs its time leaves out, and so does one with relaxed_again_from, which then relaxes the crystal by its own method. Runs on elements and free atoms, which many crystals share, are mostly left out too. Machines differ, so like runs' times can differ severalfold. K-points are counted before symmetry."], "calculated": {"the local density approximation": [{"method": "LDA", "program": "our DFT code", "values": {"volume": 18.92}, "magnetic_order": "none", "vCPU_hours": 26, "longest_run": "Our DFT code, LDA relaxation (28 atoms, 72 k-points, spin-polarised, 10 steps): 28 min on 16 vCPUs (Intel Xeon)", "notes_on_the_results": {"notes": ["Its relaxed structure has space group I4/mmm."]}}], "GGAs": [{"method": "AM05", "program": "VASP 6.6.1", "values": {"volume": 21.8, "a": 14.274, "b": 6.54, "c": 6.539}, "magnetic_order": "ferromagnetic, undecided"}, {"method": "BLYP", "program": "our DFT code", "values": {"volume": 23.8, "a": 14.622, "b": 6.752, "c": 6.752}, "magnetic_order": "ferromagnetic, undecided", "vCPU_hours": 1.1, "longest_run": "Our DFT code, BLYP single point (28 atoms, 80 k-points, spin-polarised): 69 s on 16 vCPUs (AMD EPYC)"}, {"method": "PBE", "program": "VASP 6.6.1", "values": {"volume": 22.72, "a": 14.444, "b": 6.637, "c": 6.636}, "magnetic_order": "ferromagnetic, undecided"}, {"method": "PBE", "program": "our DFT code", "values": {"volume": 22.69, "a": 14.439, "b": 6.634, "c": 6.634}, "magnetic_order": "ferromagnetic, undecided", "vCPU_hours": 1.5, "longest_run": "Our DFT code, PBE single point (28 atoms, 96 k-points, spin-polarised): 92 s on 16 vCPUs (AMD EPYC)"}, {"method": "PBEsol", "program": "our DFT code", "values": {"volume": 20.71, "a": 14.212, "b": 6.388, "c": 6.388}, "magnetic_order": "antiferromagnetic", "vCPU_hours": 1.3, "longest_run": "Our DFT code, PBEsol single point with band energies (28 atoms, 80 k-points, bands at 62 k-points, spin-polarised): 59 s on 16 vCPUs (AMD EPYC)"}, {"method": "PBEsol", "program": "VASP 6.6.1", "values": {"volume": 20.72, "a": 14.21, "b": 6.391, "c": 6.389}, "magnetic_order": "antiferromagnetic"}, {"method": "revPBE", "program": "our DFT code", "values": {"volume": 24.84, "a": 14.664, "b": 6.887, "c": 6.887}, "magnetic_order": "ferromagnetic, undecided", "vCPU_hours": 1.2, "longest_run": "Our DFT code, revPBE single point (28 atoms, 80 k-points, spin-polarised): 44 s on 16 vCPUs (Intel Xeon)"}, {"method": "RPBE", "program": "our DFT code", "values": {"volume": 25.42, "a": 14.724, "b": 6.953, "c": 6.953}, "magnetic_order": "ferromagnetic, undecided", "vCPU_hours": 1.7, "longest_run": "Our DFT code, RPBE single point (28 atoms, 72 k-points, spin-polarised): 52 s on 16 vCPUs (Intel Xeon)"}], "GGAs with dispersion forces": [{"method": "BEEF-vdW", "program": "VASP 6.6.1", "values": {"volume": 23.81, "a": 14.716, "b": 6.73, "c": 6.73}, "magnetic_order": "ferromagnetic, undecided"}, {"method": "optB86b-vdW", "program": "VASP 6.6.1", "values": {"volume": 21.0, "a": 14.392, "b": 6.392, "c": 6.392}, "magnetic_order": "antiferromagnetic"}, {"method": "optB88-vdW", "program": "VASP 6.6.1", "values": {"volume": 21.15, "a": 14.433, "b": 6.406, "c": 6.405}, "magnetic_order": "antiferromagnetic"}, {"method": "PBE+D3", "program": "our DFT code", "values": {"volume": 21.8, "a": 14.357, "b": 6.521, "c": 6.521}, "magnetic_order": "antiferromagnetic, undecided", "vCPU_hours": 2.4, "longest_run": "Our DFT code, PBE+D3 single point with band energies (28 atoms, 96 k-points, bands at 95 k-points, spin-polarised): 2.4 min on 16 vCPUs (Intel Xeon)"}, {"method": "rev-vdW-DF2", "program": "VASP 6.6.1", "values": {"volume": 21.16, "a": 14.395, "b": 6.416, "c": 6.415}, "magnetic_order": "antiferromagnetic"}, {"method": "revPBE+D3", "program": "our DFT code", "values": {"volume": 22.84, "a": 14.528, "b": 6.634, "c": 6.634}, "magnetic_order": "ferromagnetic, undecided", "vCPU_hours": 1.5, "longest_run": "Our DFT code, revPBE+D3 relaxation (14 atoms, 144 k-points, spin-polarised, 8 steps): 76 s on 16 vCPUs (Intel Xeon)"}, {"method": "rVV10", "program": "VASP 6.6.1", "values": {"volume": 21.16, "a": 14.45, "b": 6.404, "c": 6.403}, "magnetic_order": "antiferromagnetic"}, {"method": "vdW-DF-cx", "program": "VASP 6.6.1", "values": {"volume": 21.02, "a": 14.351, "b": 6.404, "c": 6.404}, "magnetic_order": "antiferromagnetic"}, {"method": "vdW-DF2", "program": "VASP 6.6.1", "values": {"volume": 22.86, "a": 14.676, "b": 6.604, "c": 6.604}, "magnetic_order": "ferromagnetic, undecided"}, {"method": "vdW-DF3-opt2", "program": "VASP 6.6.1", "values": {"volume": 20.85, "a": 14.365, "b": 6.375, "c": 6.374}, "magnetic_order": "antiferromagnetic"}], "meta-GGAs": [{"method": "LAK", "program": "VASP 6.6.1", "values": {"volume": 21.32, "a": 14.363, "b": 6.453, "c": 6.441}, "magnetic_order": "ferromagnetic, undecided"}, {"method": "MS2", "program": "VASP 6.6.1", "values": {"volume": 21.47, "a": 14.242, "b": 6.498, "c": 6.495}, "magnetic_order": "ferromagnetic, undecided"}, {"method": "revTPSS", "program": "VASP 6.6.1", "values": {"volume": 21.79, "a": 14.363, "b": 6.519, "c": 6.516}, "magnetic_order": "ferromagnetic, undecided"}, {"method": "r²SCAN", "program": "our DFT code", "values": {"volume": 21.26, "a": 14.309, "b": 6.45, "c": 6.45}, "magnetic_order": "ferromagnetic, undecided", "vCPU_hours": 1.0, "longest_run": "Our DFT code, r²SCAN single point (28 atoms, 18 k-points, spin-polarised, light settings): 30 s on 4 vCPUs (Intel Xeon)"}, {"method": "r²SCAN", "program": "VASP 6.6.1", "values": {"volume": 21.25, "a": 14.311, "b": 6.449, "c": 6.448}, "magnetic_order": "ferromagnetic"}, {"method": "r²SCAN", "program": "ABINIT 10.8.3", "values": {"volume": 21.33, "a": 14.354, "b": 6.45, "c": 6.45}, "magnetic_order": "ferromagnetic, undecided"}, {"method": "r²SCAN+D3", "program": "our DFT code", "values": {"volume": 20.9, "a": 14.26, "b": 6.406, "c": 6.405}, "magnetic_order": "ferromagnetic, undecided", "vCPU_hours": 1.5, "longest_run": "Our DFT code, r²SCAN+D3 single point with band energies (14 atoms, 128 k-points, bands at 45 k-points, spin-polarised): 45 s on 16 vCPUs (AMD EPYC)"}, {"method": "r²SCAN+D4", "program": "our DFT code", "values": {"volume": 21.04, "a": 14.281, "b": 6.423, "c": 6.422}, "magnetic_order": "ferromagnetic, undecided", "vCPU_hours": 1.2, "longest_run": "Our DFT code, r²SCAN+D4 single point with band energies (14 atoms, 128 k-points, bands at 97 k-points, spin-polarised): 61 s on 16 vCPUs (Intel Xeon)"}, {"method": "r²SCAN+rVV10", "program": "our DFT code", "values": {"volume": 20.61, "a": 14.22, "b": 6.371, "c": 6.37}, "magnetic_order": "ferromagnetic, undecided", "vCPU_hours": 1.4, "longest_run": "Our DFT code, r²SCAN+rVV10 single point (28 atoms, 24 k-points, spin-polarised, light settings): 41 s on 16 vCPUs (Intel Xeon)"}, {"method": "r²SCAN-L", "program": "VASP 6.6.1", "values": {"volume": 21.36, "a": 14.328, "b": 6.462, "c": 6.461}, "magnetic_order": "ferromagnetic, undecided"}, {"method": "SCAN", "program": "VASP 6.6.1", "values": {"volume": 21.02, "a": 14.245, "b": 6.429, "c": 6.427}, "magnetic_order": "ferromagnetic, undecided"}], "hybrid functionals": [{"method": "B3LYP", "program": "our DFT code", "values": {"volume": 22.91, "a": 14.368, "b": 6.682, "c": 6.682}, "magnetic_order": "ferromagnetic, undecided", "vCPU_hours": 7.2, "longest_run": "Our DFT code, B3LYP single point (28 atoms, 18 k-points, spin-polarised): 4.9 min on 32 vCPUs (AMD EPYC)"}, {"method": "HSE06", "program": "our DFT code", "values": {"volume": 22.16, "a": 14.256, "b": 6.598, "c": 6.598}, "magnetic_order": "ferromagnetic, undecided", "vCPU_hours": 6.5, "longest_run": "Our DFT code, HSE06 single point (28 atoms, 18 k-points, spin-polarised): 3.8 min on 32 vCPUs (Intel Xeon)"}, {"method": "HSE06", "program": "VASP 6.6.1", "values": {"volume": 22.18, "a": 14.258, "b": 6.594, "c": 6.605}, "magnetic_order": "ferromagnetic, undecided"}, {"method": "HSE06+D3", "program": "our DFT code", "values": {"volume": 20.96, "a": 14.102, "b": 6.451, "c": 6.451}, "magnetic_order": "ferromagnetic, undecided", "vCPU_hours": 7.6, "longest_run": "Our DFT code, HSE06+D3 single point (28 atoms, 18 k-points, spin-polarised): 4.3 min on 32 vCPUs (Intel Xeon)"}, {"method": "HSEsol", "program": "our DFT code", "values": {"volume": 20.8, "a": 14.06, "b": 6.437, "c": 6.437}, "magnetic_order": "ferromagnetic, undecided", "vCPU_hours": 23, "longest_run": "Our DFT code, HSEsol relaxation (28 atoms, 18 k-points, spin-polarised, 5 steps): 17 min on 32 vCPUs (Intel Xeon)"}, {"method": "PBE0", "program": "our DFT code", "values": {"volume": 22.09, "a": 14.248, "b": 6.589, "c": 6.589}, "magnetic_order": "ferromagnetic, undecided", "vCPU_hours": 9.7, "longest_run": "Our DFT code, PBE0 relaxation (14 atoms, 36 k-points, spin-polarised, 6 steps): 7.7 min on 16 vCPUs (Intel Xeon)"}, {"method": "r²SCAN0", "program": "our DFT code", "values": {"volume": 21.1, "a": 14.189, "b": 6.453, "c": 6.453}, "magnetic_order": "ferromagnetic, undecided", "vCPU_hours": 7.2, "longest_run": "Our DFT code, r²SCAN0 single point (28 atoms, 18 k-points, spin-polarised): 4.8 min on 32 vCPUs (Intel Xeon)"}, {"method": "r²SCANh", "program": "our DFT code", "values": {"volume": 21.25, "a": 14.251, "b": 6.461, "c": 6.461}, "magnetic_order": "ferromagnetic, undecided", "vCPU_hours": 9.8, "longest_run": "Our DFT code, r²SCANh single point (28 atoms, 18 k-points, spin-polarised): 9.7 min on 32 vCPUs (Intel Xeon)"}]}, "without_a_value": [{"methods": ["OFR2 in VASP"], "why": "Our set-up doesn't run it."}]}